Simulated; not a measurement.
{"formula": "KYO2", "space_group": "R-3m", "property": "lattice thermal conductivity", "of": {"temperature_K": 600}, "method": {"name": "the phonons' Boltzmann equation with three-phonon, four-phonon and isotope scattering, and wave-like tunnelling between branches, on forces from r²SCAN", "program": "Our DFT code, phono3py 4.13 and FourPhonon 1.3, with our own scripts for the force constants", "known_error": "In our test of r²SCAN near 300 K on 7 crystals with such strongly damped phonons, it was typically a factor of 1.4 from the measured value, and mostly too low."}, "notes": ["The crystal is taken as perfectly ordered, and any mixing of its elements on one kind of site, as in a solid solution, would usually lower the conductivity, and greatly if their masses differ widely.", "The conductivity is a mean over directions, for the perfect lattice as it is at 0 K, whether or not that survives to this temperature.", "The force constants were fitted to the forces in 108 randomly displaced supercells, with Born charges found by perturbation theory in our DFT code with r²SCAN.", "The strongest bonds set the cubic forces' share, which says little of a loosely held atom.", "The carriers' medians are weighted by the heat that each mode carries, and that of the free path needn't be the product of the other two. These medians follow whichever modes still carry the heat, so more scattering can raise them.", "The carriers' speed along a direction is only its part that way, and the figures that name no direction are of the mean.", "Branches are counted from the lowest at each wavevector.", "The phonons' mesh has 3,969 wavevectors, and a listed mode's share of the heat is that of all its equivalent wavevectors together. The modes nearest Γ also stand for the longer waves that the mesh misses, so their shares, and those of the lowest frequencies, depend on the mesh. The four-phonon rates are sampled at random, so the lifetime and share of a mode that is scattered mostly that way can be far off.", "Tunnelling between branches is in the conductivity, and is left out of the shares of the heat and of the medians.", "The grains' walls are taken to scatter every phonon. The values by axis within one grain have the bulk crystal's tunnelling.", "Wavevectors q are in the reciprocal axes of the conventional cell.", "The remaining notes are on the crystal's structure and ground state.", "The gap in r²SCAN is typically 20 to 30% too narrow, by our tests."], "caution": "Some of these results are doubtful; see the notes after them.", "structure": {"cell": {"a": 3.456, "c": 18.581}, "sites": [["K", "3a", 0, 0, 0], ["Y", "3b", 0, 0, 0.5], ["O", "6c", 0, 0, 0.2288]], "relaxed_in": "r²SCAN", "starting_structure": "a calculated one from the Materials Project"}, "values": {"conductivity_W_per_m_K": 4.1, "conductivity_by_axis_W_per_m_K": {"a": 5.0, "b": 5.0, "c": 2.3}, "isotopically_pure_conductivity_W_per_m_K": 4.1, "conductivity_in_100_nm_grains_W_per_m_K": 3.4, "conductivity_by_axis_within_one_100_nm_grain_W_per_m_K": {"a": 4.2, "b": 4.2, "c": 1.8}, "frequency_below_which_heat_is_carried_in_100_nm_grains_cm-1": {"50%": 114, "90%": 256}, "percent_of_heat_by_the_lowest_three_branches_in_100_nm_grains": 62, "lattice_thermal_diffusivity_mm2_per_s": 1.7, "isochoric_heat_capacity_MJ_per_m3_K": 2.48, "heat_carriers": {"median_free_path_nm": 7.8, "median_speed_km_per_s": 3.3, "median_lifetime_ps": 2.6, "percent_of_heat_capacity_that_carries_half_the_heat": 2.6}, "heat_carriers_along_the_best_direction": {"median_speed_km_per_s": 2.6, "median_lifetime_ps": 2.2, "percent_of_heat_capacity_that_carries_half_the_heat": 1.9}, "heat_carriers_along_the_worst_direction": {"median_speed_km_per_s": 2.3, "median_lifetime_ps": 4.5, "percent_of_heat_capacity_that_carries_half_the_heat": 0.46}, "frequency_below_which_heat_is_carried_cm-1": {"50%": 97, "90%": 230}, "percent_of_heat_by_frequency_cm-1": {"0 to 50": 24, "50 to 100": 28, "100 to 150": 25, "150 to 200": 11, "200 to 250": 5, "250 to 300": 1, "300 to 350": 3, "over 350": 4}, "percent_of_heat_by_branch": {"1": 16, "2": 29, "3": 22, "4": 9, "5": 10, "6": 4, "7 to 12": 8}, "modes_that_carry_the_most_heat": [{"branch": 3, "at": "q = (1/21, 0, 0)", "equivalent_wavevectors": 6, "frequency_cm-1": 37, "speed_km_per_s": 6.9, "lifetime_ps": 24, "percent_of_heat": 5.0}, {"branch": 2, "at": "q = (1/21, 0, 0)", "equivalent_wavevectors": 6, "frequency_cm-1": 22, "speed_km_per_s": 4.2, "lifetime_ps": 41, "percent_of_heat": 3.1}, {"branch": 2, "at": "q = (1/21, 0, 1/3)", "equivalent_wavevectors": 6, "frequency_cm-1": 31, "speed_km_per_s": 3.9, "lifetime_ps": 29, "percent_of_heat": 1.9}, {"branch": 1, "at": "q = (1/21, 0, 1/3)", "equivalent_wavevectors": 6, "frequency_cm-1": 28, "speed_km_per_s": 3.6, "lifetime_ps": 31, "percent_of_heat": 1.7}, {"branch": 2, "at": "q = (0, 1/21, 1/3)", "equivalent_wavevectors": 6, "frequency_cm-1": 32, "speed_km_per_s": 3.9, "lifetime_ps": 26, "percent_of_heat": 1.7}, {"branch": 3, "at": "q = (1/21, 1/21, 1/3)", "equivalent_wavevectors": 12, "frequency_cm-1": 68, "speed_km_per_s": 6.2, "lifetime_ps": 4.5, "percent_of_heat": 1.2}, {"branch": 3, "at": "q = (0, 1/21, 1/3)", "equivalent_wavevectors": 6, "frequency_cm-1": 46, "speed_km_per_s": 5.8, "lifetime_ps": 7.4, "percent_of_heat": 1.1}, {"branch": 3, "at": "q = (1/21, 1/21, 0)", "equivalent_wavevectors": 6, "frequency_cm-1": 63, "speed_km_per_s": 6.5, "lifetime_ps": 6.9, "percent_of_heat": 1.0}], "heat_capacity_weighted_anharmonic_linewidth_percent_of_frequency": 4.1, "cubic_forces_at_classical_thermal_displacements_percent_of_harmonic": 25, "four_phonon_percent_of_heat_carrying_phonons_scattering": 15, "tunnelling_percent_of_conductivity": 6}, "ground_state": {"method": "r²SCAN", "program": "our DFT code", "energy_above_hull_meV_per_atom": 0, "magnetic_order": "none"}, "repeats": [{"of": "the phonons' Boltzmann equation", "report": ["Lattice thermal conductivity at 600 K: 4.17 W/(m K), as a mean over directions. phono3py solved the phonons' Boltzmann equation with three-phonon and isotope scattering, and FourPhonon's rates of four-phonon scattering. The force constants were fitted to the forces of VASP's r²SCAN in 108 randomly displaced supercells, with Born charges found by perturbation theory in our DFT code with r²SCAN. VASP repeated the displaced supercells, on our DFT code's structure, and its restoring forces differ by 0.5%. The whole fit was made again, to its forces alone.", "It is 5.12 in the plane of a and b, and 2.27 along c.", "The heat capacity is 2.48 MJ/(m³ K). In displacements as large as classical thermal motion's, the cubic forces are 25% of the harmonic ones. The strongest bonds set that figure, which says little of a loosely held atom. Over all the modes, most of which carry little heat, the phonons' widths are on average 4.0% of their frequencies. Four-phonon collisions make 15% of the scattering of those that carry the heat.", "Half of the heat is carried by phonons below 97 cm⁻¹, and nine tenths below 230, in a spectrum that reaches 543. Half is carried by free paths of over 8.0 nm, in modes that hold 2.6% of the heat capacity. Half is carried by phonons that are faster than 3.3 km/s, and half by those that live longer than 2.6 ps. These medians follow whichever modes still carry the heat, so more scattering can raise them. Those figures are of the mean over directions. In the worst one, half of the heat is carried by modes that hold 0.48% of the heat capacity, and the carriers' velocities have a median component that way of 2.3 km/s, and their lifetimes a median of 4.4 ps. In the best, those are 1.9%, 2.6 km/s and 2.3 ps.", "It would be 20% higher without four-phonon scattering, the same with one isotope of each element, and 3% lower by relaxation times, which treat every collision as resisting the flow. Tunnelling between modes gives 6% of it, or 0.26 W/(m K), which is left out of the shares of the heat above. Our own correction for the longest sound waves, which phono3py's mesh samples poorly, gives 7% of it. In grains of 100 nm, whose walls scatter every phonon, it is 3.47 W/(m K), or 83% as much. Tunnelling isn't calculated again for the mean values without four-phonon scattering, with one isotope of each element and in grains, but is held at 0.26 W/(m K).", "At 600 K its phonons are strongly damped. Heat then also shifts their frequencies, which is left out, and can change the value by a third or more.", "Any Born charges are our DFT code's, and the same programs solved the Boltzmann equation for both."], "run_times": {"this_calculation": ["phono3py and FourPhonon, phonon Boltzmann transport with three-phonon scattering and randomly sampled four-phonon processes, after a fit of force constants to given forces (4 atoms, 3,969 three-phonon q-points): 3.3 min on 16 vCPUs (AMD EPYC)."]}}], "notes_on_the_results": {"notes": ["The conductivity would be 20% higher without four-phonon scattering, and 3% lower in the relaxation-time approximation.", "Our own correction for the longest sound waves, which phono3py's mesh samples poorly, gives 7% of the conductivity.", "Tunnelling isn't calculated again for the mean values without four-phonon scattering, with one isotope of each element and in grains, but is held at 0.26 W/(m K).", "By the fitted force constants, the lowest optical mode at Γ is 108 cm⁻¹, moving the atoms mostly perpendicular to c, with 74% of its kinetic energy on K and 23% on Y; and the lowest mode of the waves that double the cell, at q = (0, 0, 3/2), is 58 cm⁻¹, moving the atoms mostly perpendicular to c, with 79% of its kinetic energy on Y and 21% on O.", "At 600 K its phonons are strongly damped. Heat then also shifts their frequencies, which is left out, and can change the value by a third or more.", "A separate calculation of its harmonic spectrum, by frozen waves, found no imaginary mode at its own wavevectors."]}, "run_times": {"this_property": ["Our DFT code, r²SCAN single point, 108 runs: from 5 s (16 atoms, 2×2×2 k-mesh) to 18 s (32 atoms, 8 k-points) on 4 vCPUs (AMD EPYC), summing to 19 min.", "Our DFT code, r²SCAN single point, 4 runs (32 atoms, 18 k-points): 9 to 12 s each on 16 vCPUs (AMD EPYC), summing to 42 s.", "Our DFT code, r²SCAN DFPT permittivity and Born charges with their ground state (4 atoms, 196 k-points, further k-points of its own for the field's response): 11 s on 4 vCPUs (AMD EPYC).", "phono3py and FourPhonon, phonon Boltzmann transport with three-phonon scattering and randomly sampled four-phonon processes, after a fit of force constants to given forces (4 atoms, 3,969 three-phonon q-points): 3.9 min on 16 vCPUs (Intel Xeon)."]}}